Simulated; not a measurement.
{"formula": "SrDy2O4", "space_group": "Pnma", "property": "infrared spectrum", "method": {"name": "r²SCAN, from the harmonic vibrations at Γ and the Born charges", "program": "our DFT code", "known_error": "In our tests of r²SCAN on 200 measured infrared and Raman lines of 41 crystals, half of the frequencies were within 1.6% and nine in ten within 7%, soft ones worst, but no intensity was compared with a measurement; none of those tests used our PAW files with 4f in the core."}, "notes": ["By symmetry, the optical modes are 14Ag + 7B1g + 14B2g + 7B3g, seen in Raman spectra alone; 13B1u + 6B2u + 13B3u, seen in infrared spectra alone; and 7Au, seen in neither.", "Only a few kinds of bond are examined in naming a mode's motion, so it may also stretch others.", "The lines are at their harmonic, transverse frequencies. Stability away from Γ wasn't calculated. Intensities are areas, averaged over directions and for a mole of the formula as it's written. A relative one has the largest as 100, and is null where symmetry forbids the line. Brackets give the direction of the field that is absorbed. Only the main shares of the kinetic energy are given.", "The remaining notes are on the crystal's structure and ground state.", "Dy is calculated as trivalent, with its 4f electrons held in the core, so their moment and levels are left out. Its PAW file is pslibrary's, regenerated with an added f projector that was set by agreement with VASP.", "The gap in r²SCAN is usually too narrow, but the 4f levels that are left out, above all Pr's and Tb's, can really lie inside a wide gap, and make the real one narrower still."], "values": {"infrared_active_lines": 32, "strongest_line_cm-1": 254, "its_intensity_km_per_mol": 1806, "total_intensity_km_per_mol": 5436, "highest_polar_longitudinal_frequency_cm-1": 625, "lines": [{"frequency_cm-1": 59, "symmetry": "Au", "relative_intensity": null, "raman_active": false, "kinetic_energy": "Dy 83%"}, {"frequency_cm-1": 61, "symmetry": "B3u (∥ a)", "relative_intensity": 2, "raman_active": false, "kinetic_energy": "Dy 74%, O 22%"}, {"frequency_cm-1": 63, "symmetry": "Ag", "relative_intensity": null, "raman_active": true, "kinetic_energy": "Dy 79%"}, {"frequency_cm-1": 73, "symmetry": "Au", "relative_intensity": null, "raman_active": false, "kinetic_energy": "Dy 86%"}, {"frequency_cm-1": 75, "symmetry": "B1u (∥ c)", "relative_intensity": 0, "raman_active": false, "kinetic_energy": "Dy 63%, Sr 28%"}, {"frequency_cm-1": 76, "symmetry": "B1g", "relative_intensity": null, "raman_active": true, "kinetic_energy": "Sr 57%, Dy 39%"}, {"frequency_cm-1": 76, "symmetry": "B2u (∥ b)", "relative_intensity": 0, "raman_active": false, "kinetic_energy": "Dy 71%, Sr 26%"}, {"frequency_cm-1": 80, "symmetry": "B1g", "relative_intensity": null, "raman_active": true, "kinetic_energy": "Dy 80%, Sr 18%"}, {"frequency_cm-1": 84, "symmetry": "B3g", "relative_intensity": null, "raman_active": true, "kinetic_energy": "Dy 64%, Sr 33%"}, {"frequency_cm-1": 88, "symmetry": "B3g", "relative_intensity": null, "raman_active": true, "kinetic_energy": "Sr 66%, Dy 33%"}, {"frequency_cm-1": 89, "symmetry": "Au", "relative_intensity": null, "raman_active": false, "kinetic_energy": "Sr 82%, Dy 17%"}, {"frequency_cm-1": 91, "symmetry": "B3u (∥ a)", "relative_intensity": 0, "raman_active": false, "kinetic_energy": "Dy 63%, Sr 29%"}, {"frequency_cm-1": 92, "symmetry": "B2g", "relative_intensity": null, "raman_active": true, "kinetic_energy": "Dy 70%, Sr 27%"}, {"frequency_cm-1": 98, "symmetry": "B2u (∥ b)", "relative_intensity": 0, "raman_active": false, "kinetic_energy": "Sr 53%, Dy 45%"}, {"frequency_cm-1": 99, "symmetry": "B3g", "relative_intensity": null, "raman_active": true, "kinetic_energy": "Dy 96%"}, {"frequency_cm-1": 103, "symmetry": "B1u (∥ c)", "relative_intensity": 0, "raman_active": false, "kinetic_energy": "Dy 82%"}, {"frequency_cm-1": 107, "symmetry": "Ag", "relative_intensity": null, "raman_active": true, "kinetic_energy": "Sr 72%, Dy 23%"}, {"frequency_cm-1": 109, "symmetry": "B1g", "relative_intensity": null, "raman_active": true, "kinetic_energy": "Dy 73%, Sr 25%"}, {"frequency_cm-1": 112, "symmetry": "B2g", "relative_intensity": null, "raman_active": true, "kinetic_energy": "Dy 79%, Sr 16%"}, {"frequency_cm-1": 123, "symmetry": "Ag", "relative_intensity": null, "raman_active": true, "kinetic_energy": "Sr 58%, Dy 37%"}, {"frequency_cm-1": 125, "symmetry": "B1u (∥ c)", "relative_intensity": 2, "raman_active": false, "kinetic_energy": "Dy 80%, O 15%"}, {"frequency_cm-1": 133, "symmetry": "B3u (∥ a)", "relative_intensity": 4, "raman_active": false, "kinetic_energy": "Dy 43%, Sr 42%"}, {"frequency_cm-1": 143, "symmetry": "B2g", "relative_intensity": null, "raman_active": true, "kinetic_energy": "Sr 55%, O 27%, Dy 18%"}, {"frequency_cm-1": 147, "symmetry": "B3u (∥ a)", "relative_intensity": 8, "raman_active": false, "kinetic_energy": "Dy 44%, Sr 35%, O 21%"}, {"frequency_cm-1": 149, "symmetry": "Ag", "relative_intensity": null, "raman_active": true, "kinetic_energy": "Dy 68%, O 29%"}, {"frequency_cm-1": 164, "symmetry": "Ag", "relative_intensity": null, "raman_active": true, "kinetic_energy": "Dy 82%"}, {"frequency_cm-1": 165, "symmetry": "B2g", "relative_intensity": null, "raman_active": true, "kinetic_energy": "Dy 73%, O 26%"}, {"frequency_cm-1": 165, "symmetry": "B1u (∥ c)", "relative_intensity": 6, "raman_active": false, "kinetic_energy": "Sr 76%, Dy 18%"}, {"frequency_cm-1": 181, "symmetry": "B2g", "relative_intensity": null, "raman_active": true, "kinetic_energy": "Sr 66%, Dy 27%"}, {"frequency_cm-1": 182, "symmetry": "B3u (∥ a)", "relative_intensity": 0, "raman_active": false, "kinetic_energy": "Sr 47%, Dy 41%"}, {"frequency_cm-1": 189, "symmetry": "B1u (∥ c)", "relative_intensity": 0, "raman_active": false, "kinetic_energy": "Sr 52%, Dy 27%, O 20%"}, {"frequency_cm-1": 193, "symmetry": "B2g", "relative_intensity": null, "raman_active": true, "kinetic_energy": "Dy 89%"}, {"frequency_cm-1": 197, "symmetry": "Ag", "relative_intensity": null, "raman_active": true, "kinetic_energy": "Dy 44%, O 31%, Sr 25%"}, {"frequency_cm-1": 200, "symmetry": "B2g", "relative_intensity": null, "raman_active": true, "kinetic_energy": "O 53%, Sr 24%, Dy 23%"}, {"frequency_cm-1": 207, "symmetry": "B1u (∥ c)", "relative_intensity": 0, "raman_active": false, "kinetic_energy": "O 84%"}, {"frequency_cm-1": 224, "symmetry": "B3u (∥ a)", "relative_intensity": 6, "raman_active": false, "kinetic_energy": "O 55%, Dy 25%, Sr 20%"}, {"frequency_cm-1": 237, "symmetry": "Ag", "relative_intensity": null, "raman_active": true, "kinetic_energy": "O 44%, Dy 37%, Sr 19%"}, {"frequency_cm-1": 254, "symmetry": "B2u (∥ b)", "relative_intensity": 100, "raman_active": false, "kinetic_energy": "O 88%", "motion": "stretches Dy–O"}, {"frequency_cm-1": 263, "symmetry": "Au", "relative_intensity": null, "raman_active": false, "kinetic_energy": "O 94%", "motion": "stretches Dy–O"}, {"frequency_cm-1": 272, "symmetry": "B3u (∥ a)", "relative_intensity": 25, "raman_active": false, "kinetic_energy": "O 88%"}, {"frequency_cm-1": 274, "symmetry": "Au", "relative_intensity": null, "raman_active": false, "kinetic_energy": "O 94%", "motion": "stretches Dy–O"}, {"frequency_cm-1": 275, "symmetry": "B1u (∥ c)", "relative_intensity": 73, "raman_active": false, "kinetic_energy": "O 79%, Dy 20%", "motion": "stretches Dy–O"}, {"frequency_cm-1": 280, "symmetry": "B2u (∥ b)", "relative_intensity": 0, "raman_active": false, "kinetic_energy": "O 97%", "motion": "stretches Dy–O"}, {"frequency_cm-1": 285, "symmetry": "B3u (∥ a)", "relative_intensity": 33, "raman_active": false, "kinetic_energy": "O 88%", "motion": "stretches Dy–O"}, {"frequency_cm-1": 285, "symmetry": "B1u (∥ c)", "relative_intensity": 3, "raman_active": false, "kinetic_energy": "O 87%", "motion": "stretches Dy–O"}, {"frequency_cm-1": 288, "symmetry": "B1g", "relative_intensity": null, "raman_active": true, "kinetic_energy": "O 96%", "motion": "stretches Dy–O"}, {"frequency_cm-1": 292, "symmetry": "Ag", "relative_intensity": null, "raman_active": true, "kinetic_energy": "O 73%, Dy 22%"}, {"frequency_cm-1": 298, "symmetry": "B3g", "relative_intensity": null, "raman_active": true, "kinetic_energy": "O 97%", "motion": "stretches Dy–O"}, {"frequency_cm-1": 313, "symmetry": "B3g", "relative_intensity": null, "raman_active": true, "kinetic_energy": "O 99%", "motion": "stretches Dy–O"}, {"frequency_cm-1": 317, "symmetry": "B2g", "relative_intensity": null, "raman_active": true, "kinetic_energy": "O 95%", "motion": "stretches Dy–O"}, {"frequency_cm-1": 318, "symmetry": "B1g", "relative_intensity": null, "raman_active": true, "kinetic_energy": "O 99%", "motion": "stretches Dy–O"}, {"frequency_cm-1": 334, "symmetry": "Ag", "relative_intensity": null, "raman_active": true, "kinetic_energy": "O 98%", "motion": "stretches Dy–O"}, {"frequency_cm-1": 344, "symmetry": "Au", "relative_intensity": null, "raman_active": false, "kinetic_energy": "O 99%", "motion": "stretches Dy–O"}, {"frequency_cm-1": 346, "symmetry": "B2u (∥ b)", "relative_intensity": 0, "raman_active": false, "kinetic_energy": "O 100%", "motion": "stretches Dy–O"}, {"frequency_cm-1": 350, "symmetry": "B3u (∥ a)", "relative_intensity": 0, "raman_active": false, "kinetic_energy": "O 93%", "motion": "stretches Dy–O"}, {"frequency_cm-1": 353, "symmetry": "B2g", "relative_intensity": null, "raman_active": true, "kinetic_energy": "O 98%", "motion": "stretches Dy–O"}, {"frequency_cm-1": 369, "symmetry": "B3g", "relative_intensity": null, "raman_active": true, "kinetic_energy": "O 100%", "motion": "stretches Dy–O"}, {"frequency_cm-1": 370, "symmetry": "B1u (∥ c)", "relative_intensity": 0, "raman_active": false, "kinetic_energy": "O 93%", "motion": "stretches Dy–O"}, {"frequency_cm-1": 371, "symmetry": "B1g", "relative_intensity": null, "raman_active": true, "kinetic_energy": "O 100%", "motion": "stretches Dy–O"}, {"frequency_cm-1": 382, "symmetry": "Ag", "relative_intensity": null, "raman_active": true, "kinetic_energy": "O 97%", "motion": "stretches Dy–O"}, {"frequency_cm-1": 386, "symmetry": "B2g", "relative_intensity": null, "raman_active": true, "kinetic_energy": "O 95%"}, {"frequency_cm-1": 410, "symmetry": "B1u (∥ c)", "relative_intensity": 14, "raman_active": false, "kinetic_energy": "O 99%", "motion": "stretches Dy–O"}, {"frequency_cm-1": 416, "symmetry": "Ag", "relative_intensity": null, "raman_active": true, "kinetic_energy": "O 98%", "motion": "stretches Dy–O"}, {"frequency_cm-1": 428, "symmetry": "B3g", "relative_intensity": null, "raman_active": true, "kinetic_energy": "O 97%", "motion": "stretches Dy–O"}, {"frequency_cm-1": 428, "symmetry": "B1g", "relative_intensity": null, "raman_active": true, "kinetic_energy": "O 97%", "motion": "stretches Dy–O"}, {"frequency_cm-1": 430, "symmetry": "Au", "relative_intensity": null, "raman_active": false, "kinetic_energy": "O 98%", "motion": "stretches Dy–O"}, {"frequency_cm-1": 430, "symmetry": "B2u (∥ b)", "relative_intensity": 7, "raman_active": false, "kinetic_energy": "O 98%", "motion": "stretches Dy–O"}, {"frequency_cm-1": 434, "symmetry": "Ag", "relative_intensity": null, "raman_active": true, "kinetic_energy": "O 99%", "motion": "stretches Dy–O"}, {"frequency_cm-1": 436, "symmetry": "B2g", "relative_intensity": null, "raman_active": true, "kinetic_energy": "O 99%", "motion": "stretches Dy–O"}, {"frequency_cm-1": 442, "symmetry": "B3u (∥ a)", "relative_intensity": 12, "raman_active": false, "kinetic_energy": "O 98%", "motion": "stretches Dy–O"}, {"frequency_cm-1": 471, "symmetry": "B1u (∥ c)", "relative_intensity": 0, "raman_active": false, "kinetic_energy": "O 93%", "motion": "stretches Dy–O"}, {"frequency_cm-1": 473, "symmetry": "B3u (∥ a)", "relative_intensity": 1, "raman_active": false, "kinetic_energy": "O 95%", "motion": "stretches Dy–O"}, {"frequency_cm-1": 479, "symmetry": "B2g", "relative_intensity": null, "raman_active": true, "kinetic_energy": "O 95%"}, {"frequency_cm-1": 484, "symmetry": "Ag", "relative_intensity": null, "raman_active": true, "kinetic_energy": "O 99%", "motion": "stretches Dy–O"}, {"frequency_cm-1": 540, "symmetry": "B3u (∥ a)", "relative_intensity": 0, "raman_active": false, "kinetic_energy": "O 92%", "motion": "stretches Dy–O"}, {"frequency_cm-1": 548, "symmetry": "B1u (∥ c)", "relative_intensity": 0, "raman_active": false, "kinetic_energy": "O 97%", "motion": "stretches Dy–O"}, {"frequency_cm-1": 557, "symmetry": "B2g", "relative_intensity": null, "raman_active": true, "kinetic_energy": "O 96%", "motion": "stretches Dy–O"}, {"frequency_cm-1": 595, "symmetry": "B3u (∥ a)", "relative_intensity": 0, "raman_active": false, "kinetic_energy": "O 99%", "motion": "stretches Dy–O"}, {"frequency_cm-1": 602, "symmetry": "B1u (∥ c)", "relative_intensity": 3, "raman_active": false, "kinetic_energy": "O 97%", "motion": "stretches Dy–O"}, {"frequency_cm-1": 609, "symmetry": "Ag", "relative_intensity": null, "raman_active": true, "kinetic_energy": "O 98%", "motion": "stretches Dy–O"}, {"frequency_cm-1": 619, "symmetry": "B2g", "relative_intensity": null, "raman_active": true, "kinetic_energy": "O 96%", "motion": "stretches Dy–O"}]}, "structure": {"cell": {"a": 10.054, "b": 3.409, "c": 11.91}, "sites": [["Sr", "4c", 0.2479, 0.25, 0.1496], ["Dy", "4c", 0.0765, 0.25, 0.8892], ["Dy", "4c", 0.0782, 0.25, 0.3883], ["O", "4c", 0.0739, 0.25, 0.5778], ["O", "4c", 0.2879, 0.25, 0.8247], ["O", "4c", 0.3738, 0.25, 0.5195], ["O", "4c", 0.4861, 0.25, 0.2836]], "relaxed_in": "r²SCAN", "starting_structure": "a calculated one from the Materials Project"}, "ground_state": {"method": "r²SCAN", "program": "our DFT code", "energy_above_hull_meV_per_atom": 0, "magnetic_order_without_4f_moments": "none"}, "notes_on_the_results": {"notes": ["The Born charges, as means over directions and each element's atoms, are 2.48 for Sr, 3.79 for Dy and −2.51 for O. A line's dipole needn't follow from the mean Born charges, since their principal values run from −3.22 to −1.78 for O."]}, "run_times": {"this_property": ["Our DFT code, r²SCAN DFPT Γ-point phonons, permittivity and Born charges with their ground state (28 atoms, 24 k-points, 160-point k-mesh for the field's response in a reduced basis): 7.9 min on 16 vCPUs (AMD EPYC)."]}}